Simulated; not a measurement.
{"formula": "Sn2OF2", "space_group": "C2/m", "property": "electric field gradients and quadrupole couplings", "method": {"name": "r²SCAN+rVV10", "program": "dft", "known_error": "In our tests on 74 crystals, 83 quadrupole couplings of various elements lay typically 10% from the measured ones, and within 25% four times in five, though small ones can be far off."}, "notes": ["The gradients are for atoms at rest. Vzz is the tensor's principal value of largest size. A coupling is the size of eQVzz/h, for the isotope's tabulated quadrupole moment Q (Stone, IAEA, INDC(NDS)-0833, 2021). A site's number counts its element's sites in the structure's order.", "Spin–orbit coupling is left out, which can move the gradients at and beside Sn. In our tests it moved some heavy elements' by next to nothing, and Bi's in Bi₂Se₃ by over half.", "The remaining notes are on the crystal's structure and ground state.", "The gap in r²SCAN+rVV10 is typically 20 to 30% too narrow, by our tests."], "caution": "The crystal's structure or ground state is in some doubt; see the notes after the results.", "structure": {"cell": {"a": 9.216, "b": 7.872, "c": 5.013, "beta": 97.35}, "sites": [["Sn", "4g", 0, 0.2083, 0], ["Sn", "4i", 0.2881, 0, 0.486], ["O", "4i", 0.1071, 0, 0.1987], ["F", "8j", 0.1768, 0.1816, 0.7046]], "relaxed_in": "r²SCAN+rVV10", "starting_structure": "a measured one from the Crystallography Open Database"}, "values": {"sites": {"Sn1": {"Vzz_1e21_V_per_m2": -34.2, "asymmetry": 0.4}, "Sn2": {"Vzz_1e21_V_per_m2": -29.8, "asymmetry": 0.3}, "O": {"Vzz_1e21_V_per_m2": -7.99, "asymmetry": 0.04, "Vzz_axis": "at 89° to its shortest bond (to Sn)", "isotope": "17O", "quadrupole_coupling_size_MHz": 4.94, "highest_NQR_line_MHz": 1.48}, "F": {"Vzz_1e21_V_per_m2": 7.31, "asymmetry": 0.38}}}, "ground_state": {"method": "r²SCAN+rVV10", "program": "dft", "energy_above_hull_meV_per_atom": 12, "magnetic_order": "none"}, "notes_on_the_results": {"notes": ["By Löwdin's projections, O's p orbital along the axis of Vzz holds 1.84 electrons, and the two across it 1.60 each on average. These counts move charge from anions to cations, so they compare only between sites with like neighbours, and to about 0.03 electron. They can explain a change of tens of percent in a gradient, but no smaller one.", "The remaining notes are on the crystal's structure and ground state.", "Learned potentials relaxed some other structures of this formula and put them higher, and DFT didn't calculate them, so one may still be lower."]}, "run_times": {"this_property": ["r²SCAN+rVV10 single point with electric field gradients (10 atoms, 224 k-points): 7 s on 16 vCPUs (AMD EPYC).", "r²SCAN+rVV10 single point (10 atoms, 224 k-points): 7 s on 16 vCPUs (AMD EPYC).", "Together these used 3.7 vCPU-minutes."]}}